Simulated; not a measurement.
{"formula": "CsK2CrF6", "space_group": "P2_1/c", "property": "orbital make-up of the electronic states", "method": {"name": "r²SCAN+U (U = 1 eV on Cr), with Löwdin's projections of the states", "program": "our DFT code", "known_error": "In our tests on eleven compounds of Cr to Ni, VASP's U, which acts on other orbitals than our DFT code's, gave the d states 1 to 9 points more of the valence edge, in one made the lowest empty state another band's, and moved the d states' centre up by up to 0.4 eV and the anion's p down by up to 0.6 in the five where those were compared, while another choice of orbitals often changes a share by 10 to 60% of itself."}, "notes": ["Our DFT code projects the states on free atoms' orbitals, made orthogonal by Löwdin's method, and our own script averages over energy, so counts and shares are approximate.", "A shell's centre is the mean energy of the middle 80% of its filled states, over all its element's atoms, and its marks are the means around their 10% and 90% points. Its count includes its share of the bonds, so a formally empty shell has one too.", "What a shell has below the lowest energy that is counted, as in the 2s bands of N, O and F, is left out, so its count can be short.", "Energies are from the valence-band top, and states are counted down to −12 eV, or −17 for Cs 5p and K 3p. A shell may have gaps between its marks, so its centre is a mean and needn't be a level. Weight in a distant band can pull a mark far out, and the centre too.", "The U lowers the filled states of the shell that it acts on and raises the empty ones, so these figures depend on its size.", "The shares of the highest filled and the lowest empty state are means over any states that are degenerate with them. Those within 0.3 eV can differ, since a flatter band nearby can outweigh that state.", "The rest of the states lies in shells that aren't named, such as most elements' outer s, or in no orbital, as between the atoms. Most metals' empty p shells aren't projected on, so their neighbours' counts and shares take in part of that weight.", "The empty d shell of Cs isn't projected on, so the other atoms' shares take in part of that weight.", "These states are calculated without spin–orbit coupling, which would split Cs 5p.", "The remaining notes are on the crystal's structure and ground state.", "In our tests on five chlorides and bromides, the gap in r²SCAN with a U was up to 1.5 eV too narrow. We have tested no fluoride, whose gap may be several eV too narrow.", "r²SCAN+U can choose the wrong magnetic order, or give one to a crystal that really has none."], "caution": "The crystal's structure or ground state is in some doubt; see the notes after the results.", "structure": {"cell": {"a": 6.171, "b": 6.755, "c": 10.556, "beta": 124.49}, "sites": [["Cs", "2a", 0, 0, 0], ["K", "4e", 0.2199, 0.025, 0.7277], ["Cr", "2d", 0.5, 0, 0.5], ["F", "4e", 0.2213, 0.1483, 0.4841], ["F", "4e", 0.2462, 0.7041, 0.8761], ["F", "4e", 0.4376, 0.1271, 0.3188]], "relaxed_in": "r²SCAN+U (U = 1 eV on Cr)", "starting_structure": "a calculated one from the Alexandria database"}, "values": {"filled_shells": {"Cs 5p": {"electrons_per_atom": 5.9, "centre_eV": -7.05, "lower_mark_eV": -7.2, "upper_mark_eV": -5.9}, "K 3p": {"electrons_per_atom": 6.0, "centre_eV": -11.84, "lower_mark_eV": -11.9, "upper_mark_eV": -11.8}, "Cr 3d": {"electrons_per_atom": 3.9, "centre_eV": -1.91, "lower_mark_eV": -4.5, "upper_mark_eV": 0.0}, "F 2p": {"electrons_per_atom": 5.7, "centre_eV": -3.31, "lower_mark_eV": -4.5, "upper_mark_eV": -2.4}}, "shares_within_0.3_eV_of_the_valence_band_top_percent": {"Cr 3d": 69, "F 2p": 26, "the rest": 4}, "shares_within_0.3_eV_of_the_conduction_band_bottom_percent": {"Cr 3d": 73, "F 2p": 19, "the rest": 8}, "shares_of_the_highest_filled_state_percent": {"Cr 3d": 68, "F 2p": 28, "the rest": 4}, "shares_of_the_lowest_empty_state_percent": {"Cr 3d": 74, "F 2p": 17, "the rest": 9}, "other_spins_edge_below_the_valence_band_top_eV": 2.23, "other_spins_edge_above_the_conduction_band_bottom_eV": 0.7, "top_and_bottom_have_opposite_spins": false}, "ground_state": {"method": "r²SCAN+U", "program": "our DFT code", "energy_above_hull_meV_per_atom": 48, "magnetic_order": "ferromagnetic", "kind_of_order_is_decided_in_this_method": false}, "notes_on_the_results": {"notes": ["The highest energy at which Cs 5p holds most of the states is −6.96 eV, and the next band begins 2.05 eV above that. The highest energy at which K 3p holds most of the states is −11.71 eV, and the next band begins 4.45 eV above that.", "The remaining notes are on the crystal's structure and ground state.", "The magnetic order is undecided, since the lowest states are too close to rank with confidence."]}, "run_times": {"this_property": ["Our DFT code, r²SCAN+U single point with density of states (20 atoms, 48 k-points, 504-point k-mesh for the density of states, spin-polarised): 2.6 min on 16 vCPUs (Intel Xeon)."]}}